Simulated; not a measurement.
{"formula": "Au8InSb4", "space_group": "P-1", "property": "Mössbauer parameters", "of": {"nucleus": "197Au"}, "method": {"name": "r²SCAN", "program": "dft", "known_error": "Those of linear gold(I) were 11 to 38% too small, and those of square-planar gold(III) up to 1.9 mm/s off, most of all where the measured one is near zero."}, "notes": ["Spin–orbit coupling is left out, which can move the gradients at and beside Au, In and Sb. In our tests it moved some heavy elements' by next to nothing, and Bi's in Bi₂Se₃ by over half.", "Where the asymmetry is near 1, the signs and Vzz's axis say little."], "structure": {"cell": {"a": 6.7, "b": 6.927, "c": 7.812, "alpha": 78.6, "beta": 66.29, "gamma": 61.12}, "sites": [["Au", "2i", 0.1663, 0.2303, 0.651], ["Au", "2i", 0.3684, 0.7695, 0.6564], ["Au", "2i", 0.3823, 0.0078, 0.2995], ["Au", "2i", 0.4764, 0.7341, 0.9912], ["In", "1a", 0, 0, 0], ["Sb", "2i", 0.0171, 0.3825, 0.178], ["Sb", "2i", 0.2794, 0.6577, 0.3593]], "relaxed_in": "r²SCAN", "starting_structure": "a calculated one from the Alexandria database"}, "values": {"sites": {"Au1": {"isomer_shift_mm_per_s": null, "quadrupole_splitting_mm_per_s": 1.75, "Vzz_1e21_V_per_m2": 14.5, "asymmetry": 0.96, "Vzz_axis": "towards a neighbouring In"}, "Au2": {"isomer_shift_mm_per_s": null, "quadrupole_splitting_mm_per_s": -0.93, "Vzz_1e21_V_per_m2": -7.87, "asymmetry": 0.87, "Vzz_axis": "towards a neighbouring Au"}, "Au3": {"isomer_shift_mm_per_s": null, "quadrupole_splitting_mm_per_s": 1.42, "Vzz_1e21_V_per_m2": 12.4, "asymmetry": 0.69, "Vzz_axis": "at 87° to its shortest bond (to Sb)"}, "Au4": {"isomer_shift_mm_per_s": null, "quadrupole_splitting_mm_per_s": -1.74, "Vzz_1e21_V_per_m2": -15.6, "asymmetry": 0.58, "Vzz_axis": "towards a neighbouring Sb"}}}, "ground_state": {"method": "r²SCAN", "program": "dft", "energy_above_hull_meV_per_atom": 59, "magnetic_order": "none"}, "notes_on_the_results": {"notes": ["The parameters are for atoms at rest. Velocities are for the γ ray of 77.3 keV. The splitting has the sign of eQVzz, for the ground level's tabulated quadrupole moment Q of +547 mb (Stone, IAEA, INDC(NDS)-0833, 2021). A site's number counts its element's sites in the structure's order.", "At Au1 the isomer shift comes out as +2.10 mm/s.", "At Au2 the isomer shift comes out as +1.04 mm/s.", "At Au3 the isomer shift comes out as +1.10 mm/s.", "At Au4 the isomer shift comes out as +2.37 mm/s.", "By Löwdin's projections in the DFT code, Au1's d orbitals hold 9.68 electrons, and dxy + dx²−y² − (dxz + dyz)/2 − dz² is −0.06, with z along the axis of Vzz; Au3's d orbitals hold 9.72 electrons, and dxy + dx²−y² − (dxz + dyz)/2 − dz² is −0.05, with z along the axis of Vzz; Au4's d orbitals hold 9.70 electrons, and dxy + dx²−y² − (dxz + dyz)/2 − dz² is +0.07, with z along the axis of Vzz. These counts move charge from anions to cations, so they compare only between sites with like neighbours, and to about 0.03 electron. A positive imbalance makes Vzz more positive, but uneven p orbitals, which aren't counted, often outweigh it.", "The isomer shift is against a source in Pt, from the density at the nucleus by a straight line that is fitted to the measured shifts of 12 sites. It misses those by nearly a fifth of their range, so the shift isn't given as a value."]}, "run_times": {"this_property": ["r²SCAN single point with electric field gradients (13 atoms, 720 k-points): 72 s on 16 vCPUs (Intel Xeon).", "r²SCAN single point with electric field gradients on a coarser k-mesh as a check (13 atoms, 336 k-points): 33 s on 16 vCPUs (Intel Xeon).", "r²SCAN single point (13 atoms, 336 k-points): 22 s on 16 vCPUs (AMD EPYC).", "Together these used 34 vCPU-minutes."]}}